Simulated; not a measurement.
{"material": "amorphous Ta₇₂Al₂₈ oxide", "nominal_atomic_percent": {"Al": 8.7, "O": 68.94, "Ta": 22.36}, "how_its_cells_were_made": "The learned potential PET-MAD-S 1.6 cooled 6 melts of about 103 atoms (starting temperature 4000 to 4300 K) at 88 to 95 K/ps, with its pressure corrected to DFT's, to 45% of their starting temperature, and then to 300 K in a few ps. VASP, in r²SCAN+rVV10 without spin, then relaxed each glass's atoms and volume at 0 K. Springs kept the hot anions from pairing. So fast a quench leaves more disorder than a real glass has, and the composition may really crystallise or unmix.", "cell": "Number 4 of 6. One cell's values scatter about the glass's.", "atoms_in_the_cell": {"Al": 9, "O": 71, "Ta": 23}, "structure": {"method": "A learned potential's quench, last relaxed in r²SCAN+rVV10 by our DFT code.", "cubic_cell_side_angstrom": 11.17, "positions_angstrom": {"Al": [[8.47, 11.05, 9.24], [8.72, 9.29, 0.24], [10.63, 8.66, 8.91], [6.61, 0.78, 4.8], [10.71, 7.67, 1.91], [4.04, 0.45, 6.97], [0.84, 3.1, 3.17], [10.13, 5.07, 0.17], [10.73, 11.01, 1.68]], "O": [[6.07, 4.95, 1.07], [7.94, 9.79, 6.03], [4.48, 4.12, 2.99], [10.34, 9.72, 5.14], [2.87, 10.46, 10.34], [9.95, 8.16, 7.38], [9.18, 0.73, 1.99], [6.26, 6.88, 2.91], [10.36, 2.75, 3.55], [7.79, 6.98, 6.14], [0.27, 4.29, 5.72], [0.74, 5.0, 10.94], [9.34, 0.01, 7.64], [0.28, 0.3, 0.1], [9.76, 3.49, 0.95], [2.11, 2.18, 10.07], [1.07, 7.7, 1.01], [2.7, 9.33, 4.15], [3.46, 6.99, 3.54], [4.4, 2.0, 7.7], [1.12, 4.85, 3.18], [10.09, 9.31, 1.46], [7.02, 4.58, 7.63], [3.31, 7.95, 0.67], [10.08, 6.62, 4.84], [6.1, 7.72, 7.79], [6.58, 10.85, 3.4], [4.72, 9.12, 2.32], [8.02, 7.88, 10.59], [7.38, 9.32, 1.6], [0.72, 7.6, 3.31], [5.27, 9.16, 10.54], [9.61, 9.73, 9.86], [8.18, 8.43, 3.96], [6.45, 3.55, 9.95], [7.9, 10.93, 11.02], [3.76, 1.09, 2.83], [2.48, 0.26, 8.01], [5.42, 8.66, 5.18], [7.14, 9.88, 8.62], [3.11, 5.4, 10.89], [5.3, 0.19, 0.82], [1.95, 6.59, 5.65], [4.04, 3.27, 0.33], [0.25, 7.29, 9.7], [2.44, 10.13, 1.85], [1.42, 2.8, 1.54], [8.3, 1.15, 4.99], [4.55, 10.06, 7.83], [0.58, 0.17, 3.09], [7.07, 2.08, 1.88], [5.82, 0.14, 6.24], [0.04, 1.62, 8.62], [4.34, 4.67, 8.69], [4.45, 6.45, 6.37], [3.26, 0.5, 5.38], [9.48, 3.43, 7.47], [8.27, 1.7, 9.25], [1.67, 3.54, 7.81], [6.2, 5.08, 4.94], [2.0, 2.24, 4.13], [11.05, 1.38, 5.92], [7.94, 4.23, 3.05], [3.66, 3.79, 5.63], [5.67, 2.19, 4.54], [5.65, 6.44, 10.14], [2.63, 8.78, 6.68], [9.11, 4.69, 9.93], [2.84, 7.8, 9.29], [0.83, 9.82, 8.77], [9.84, 6.36, 1.28]], "Ta": [[6.33, 5.94, 6.56], [2.75, 9.48, 8.4], [11.16, 2.87, 7.05], [8.1, 3.52, 8.93], [6.24, 5.0, 2.95], [7.06, 0.27, 1.51], [6.43, 8.03, 9.69], [1.16, 0.55, 9.64], [4.05, 9.94, 0.62], [0.61, 5.82, 4.66], [8.95, 2.72, 2.36], [5.12, 4.62, 10.64], [1.84, 6.89, 10.63], [3.97, 2.68, 4.04], [2.17, 3.59, 0.1], [2.39, 0.11, 3.69], [3.51, 3.57, 7.48], [9.6, 0.12, 5.87], [3.52, 7.73, 5.35], [2.47, 8.21, 2.46], [6.51, 8.74, 3.2], [9.27, 8.13, 5.62], [6.31, 9.54, 6.9]]}}, "density": {"method": "The volume that VASP's r²SCAN+rVV10 gave after the learned potential's quench.", "known_error": "It was 4% from the measured density (root mean square) in 45 oxide glasses and dense films.", "g_per_cm3": 6.6}, "thermal_conductivity": {"method": "Calculated by the harmonic theory of Allen and Feldman, in r²SCAN+rVV10 without spin, by our plane-wave PAW DFT code. That relaxed the cell's atoms again at its volume, to 0.003 eV/Å, and found its force constants by perturbation theory, at 500 eV and Γ. They were interpolated to 4×4×4 wavevectors, with the long-ranged forces of the Born charges. A mode's diffusivity sums its couplings to the others by the heat flux, and we gave that sum's delta function a Gaussian's standard deviation of 1.1 meV, which is four spacings of the lower half of the modes. The modes have Bose–Einstein statistics, and the structure is frozen at every temperature. Anharmonicity, the long free paths of sound waves, any electrons' heat and a film's interfaces are left out.", "known_error": "It usually reads low, and it failed its check on films. For about 55 bulk oxide glasses at room temperature, it gave a median 0.8 of the measured value, and 0.65 to 1.1 for eight in ten. About a quarter of those were measured as diffusivities, which we multiplied by our own heat capacities. For 19 oxide and nitride films the median was 0.8 too, but that range was 0.5 to 1.6, and it predicted the changes between one laboratory's films no better than assuming none. In–Zn and In–Ga–Zn oxides read 0.45 to 0.75, and no oxide of Hf or Zr could be checked. Other temperatures are nearly unchecked, and the cold values can be much lower still, as Si₃N₄'s was at 100 K.", "at_300_k_w_per_m_k": 0.683, "along_x_y_and_z_at_300_k_w_per_m_k": [0.679, 0.639, 0.733], "by_temperature_w_per_m_k": {"100 K": 0.35, "150 K": 0.477, "200 K": 0.567, "250 K": 0.633, "300 K": 0.683, "400 K": 0.75, "500 K": 0.79, "600 K": 0.815}}, "dielectric_response": {"method": "Perturbation theory in r²SCAN+rVV10 by our DFT code, on a shifted 2×2×2 mesh, with the ions' part from the harmonic modes at Γ. One soft mode can dominate that part in a cell.", "known_error": "These weren't themselves checked against measurements. In 356 oxide cells both constants were a median 2% above those of a method in VASP, whose static constant erred by about 25% against measured oxides. That one was 1.6 to 1.8 times too high for five of nine films with much La or Zr, and only 0.4 to 0.6 of the four highest measured constants, those of Nb₂O₅, SrTa₂O₆, LaLuO₃ and a bismuth borate.", "electronic_dielectric_constant": 3.86, "static_dielectric_constant": 15.2, "mean_born_charges_e": {"Al": 3.27, "O": -2.3, "Ta": 5.83}}, "run_times": ["r²SCAN+rVV10 relaxation, perturbation theory with a field and Allen–Feldman sums in our DFT code (103 atoms): 650 s on 16 vCPUs (AMD EPYC)."]}